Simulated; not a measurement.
{"formula": "BaRhAuP", "space_group": "P4/nmm", "property": "orbital make-up of the electronic states", "method": {"name": "r²SCAN, with Löwdin's projections of the states", "program": "our DFT code", "known_error": "In our tests on 61 crystals, our DFT code and VASP agreed within 0.05 eV on a centre and 1 point on a share nine times in ten, but another choice of orbitals often changes a share by 10 to 60% of itself, and typically moves a centre by 0.1 eV, or by 0.3 for an early metal's d and 0.7 for a metal's p."}, "notes": ["Our DFT code projects the states on free atoms' orbitals, made orthogonal by Löwdin's method, and our own script averages over energy, so counts and shares are approximate.", "A shell's centre is the mean energy of the middle 80% of its filled states, over all its element's atoms, and its marks are the means around their 10% and 90% points. Its count includes its share of the bonds, so a formally empty shell has one too.", "Energies are from the Fermi level, and states are counted down to −12 eV, or −17 for Ba 5p and P 3p. A shell may have gaps between its marks, so its centre is a mean and needn't be a level. Weight in a distant band can pull a mark far out, and the centre too.", "Densities of states are of both spins, and are converged to about 5%, except beside narrow peaks and in dips. Those at the Fermi level are averaged over about 0.1 eV, so beside a steep edge they take in its tail.", "The rest of the states lies in shells that aren't named, such as most elements' outer s, or in no orbital, as between the atoms. Most metals' empty p shells aren't projected on, so their neighbours' counts and shares take in part of that weight.", "The empty d shell of Ba is projected on for the shares, and not for the counts.", "The d shell of Ba is wide enough to take in part of the neighbours' states, so its weight at the Fermi level can be too high.", "These states are calculated without spin–orbit coupling, which would split Au 5d and Ba 5p."], "structure": {"origin_choice": 2, "cell": {"a": 3.942, "c": 11.638}, "sites": [["Ba", "2c", 0.25, 0.25, 0.2613], ["Rh", "2a", 0.75, 0.25, 0], ["Au", "2b", 0.75, 0.25, 0.5], ["P", "2c", 0.25, 0.25, 0.8884]], "relaxed_in": "r²SCAN", "starting_structure": "a calculated one from the Alexandria database"}, "values": {"filled_shells": {"Ba 5p": {"electrons_per_atom": 6.0, "centre_eV": -14.03, "lower_mark_eV": -14.5, "upper_mark_eV": -13.1}, "Rh 4d": {"electrons_per_atom": 8.3, "centre_eV": -3.77, "lower_mark_eV": -6.2, "upper_mark_eV": -1.7}, "Au 5d": {"electrons_per_atom": 9.8, "centre_eV": -4.42, "lower_mark_eV": -5.8, "upper_mark_eV": -3.1}, "P 3p": {"electrons_per_atom": 3.9, "centre_eV": -4.4, "lower_mark_eV": -6.5, "upper_mark_eV": -1.2}}, "states_at_the_fermi_level_per_eV_per_atom": 0.49, "mean_states_per_eV_per_atom_in_ranges_from_the_fermi_level": {"−1.5 to 0 eV": 0.31, "−0.3 to 0 eV": 0.53, "0 to 0.3 eV": 0.51, "0 to 1.5 eV": 0.6}, "shares_at_the_fermi_level_percent": {"Rh 4d": 30, "Ba 5d": 27, "P 3p": 18, "Au 5d": 2, "the rest": 21}, "states_at_the_fermi_level_per_eV_per_atom_of_its_element": {"Ba 5d": 0.54, "Rh 4d": 0.6, "Au 5d": 0.049, "P 3p": 0.36}}, "ground_state": {"method": "r²SCAN", "program": "our DFT code", "energy_above_hull_meV_per_atom": 70, "magnetic_order": "none"}, "notes_on_the_results": {"notes": ["Within 1.5 eV of the Fermi level the density of states, per eV and atom and averaged over about 0.1 eV, is highest (0.77) at +1.00 eV. Within 1.5 eV of the Fermi level it is lowest (0.20) at −1.30 eV."]}, "run_times": {"this_property": ["Our DFT code, r²SCAN single point with density of states, 2 runs (8 atoms, 243 k-points, 1,734-point k-mesh for the density of states): 11 to 12 s each on 16 vCPUs (AMD EPYC).", "Of these, the runs added for the analysis of the shells (methods run: r²SCAN) used 2.9 vCPU-minutes.", "Of these, the runs added for the analysis of the Fermi level (methods run: r²SCAN) used 3.2 vCPU-minutes.", "A calculation may also rest on runs that weren't added for it."]}}